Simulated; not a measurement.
{"formula": "LaPaS3", "space_group": "Pnma", "property": "Bader charges", "method": {"name": "r²SCAN, with Bader's analysis of the density", "program": "our DFT code", "known_error": "In our tests on over 100 crystals, our DFT code's and VASP's mean charges of an element differed by 0.01 e in the median, and by about 0.3 e at most, in perchlorates, where our DFT code's match a calculation with all the electrons."}, "notes": ["Sites are numbered by element in the order of the structure's list, and are given only where an element's atoms differ by 0.05 e or more.", "A Bader charge is not an oxidation state: in a salt it's usually smaller, and in an alloy it also counts how the atoms share the space.", "Our own script averages the atoms' charges, and gives any maximum of the density on a bond between two like atoms of a non-metal or metalloid to those atoms.", "Electrons between the atoms, as in an electride, count as an atom's unless the density has a maximum there.", "The values leave out spin–orbit coupling.", "The remaining notes are on the crystal's structure and ground state.", "Few compounds of Pa have been made, so a missing competing phase is likelier than usual.", "A partly filled 5f shell has several states in r²SCAN, and a calculation can end in one that is up to 0.1 eV per atom above the lowest, with another gap and another ranking of the magnetic orders.", "r²SCAN puts the filled 5f levels of protactinium too high and the empty ones too low, which can close a gap.", "r²SCAN can give a metal moments that are too large, or that the real one lacks, and can choose the wrong order."], "caution": "The crystal's structure or ground state is in some doubt; see the notes after the results.", "structure": {"cell": {"a": 7.54, "b": 4.049, "c": 15.644}, "sites": [["La", "4c", 0.1106, 0.25, 0.2024], ["Pa", "4c", 0.2575, 0.25, 0.9582], ["S", "4c", 0.0107, 0.25, 0.4014], ["S", "4c", 0.1704, 0.25, 0.7817], ["S", "4c", 0.3735, 0.25, 0.5653]], "relaxed_in": "r²SCAN", "starting_structure": "a calculated one from the Alexandria database"}, "values": {"mean_charges_e": {"La": 1.81, "Pa": 2.02, "S": -1.28}, "charges_of_unlike_sites_e": {"S1": -1.24, "S2": -1.3, "S3": -1.3}, "mean_basin_volumes_Å3": {"La": 20.8, "Pa": 21.4, "S": 25.7}}, "ground_state": {"method": "r²SCAN", "program": "our DFT code", "energy_above_hull_meV_per_atom": 22, "magnetic_order": "antiferromagnetic"}, "notes_on_the_results": {"notes": ["The remaining notes are on the crystal's structure and ground state.", "The ground state's moments on protactinium are the spins alone, without the orbital moments that spin–orbit coupling brings. The real moments on protactinium, and their order, may be quite different, or they may vanish.", "The ground state's bands, in r²SCAN, touch or overlap only slightly, and that functional can close a real gap.", "Spin–orbit coupling takes the ground state's density of states at the Fermi level from 0.13 to 0.06 per eV per atom."]}, "run_times": {"this_property": ["Our DFT code, r²SCAN single point with Bader charges (20 atoms, 180 k-points, spin-polarised): 5.7 min on 16 vCPUs (Intel Xeon)."]}}